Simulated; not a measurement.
{"formula": "Ca2Al2Ge3", "space_group": "C2/m", "property": "orbital make-up of the electronic states", "method": {"name": "r²SCAN, with Löwdin's projections of the states", "program": "our DFT code", "known_error": "In our tests on 61 crystals, our DFT code and VASP agreed within 0.05 eV on a centre and 1 point on a share nine times in ten, but another choice of orbitals often changes a share by 10 to 60% of itself, and typically moves a centre by 0.1 eV, or by 0.3 for an early metal's d and 0.7 for a metal's p."}, "notes": ["Our DFT code projects the states on free atoms' orbitals, made orthogonal by Löwdin's method, and our own script averages over energy, so counts and shares are approximate.", "A shell's centre is the mean energy of the middle 80% of its filled states, over all its element's atoms, and its marks are the means around their 10% and 90% points. Its count includes its share of the bonds, so a formally empty shell has one too.", "Energies are from the Fermi level, and states are counted down to −17 eV. A shell may have gaps between its marks, so its centre is a mean and needn't be a level. Weight in a distant band can pull a mark far out, and the centre too.", "Densities of states are of both spins, and are converged to about 5%, except beside narrow peaks and in dips. Those at the Fermi level are averaged over about 0.1 eV, so beside a steep edge they take in its tail.", "The rest of the states lies in shells that aren't named, such as most elements' outer s, or in no orbital, as between the atoms. Most metals' empty p shells aren't projected on, so their neighbours' counts and shares take in part of that weight.", "The empty d shell of Ca is projected on for the shares, and not for the counts.", "The d shell of Ca is wide enough to take in part of the neighbours' states, so its weight at the Fermi level can be too high."], "values": {"filled_shells": {"Al 3p": {"electrons_per_atom": 2.0, "centre_eV": -4.2, "lower_mark_eV": -9.3, "upper_mark_eV": -1.1}, "Ge 4s": {"electrons_per_atom": 1.5, "centre_eV": -8.11, "lower_mark_eV": -10.1, "upper_mark_eV": -3.4}, "Ge 4p": {"electrons_per_atom": 3.5, "centre_eV": -2.16, "lower_mark_eV": -5.1, "upper_mark_eV": -0.5}}, "states_at_the_fermi_level_per_eV_per_atom": 0.31, "mean_states_per_eV_per_atom_in_ranges_from_the_fermi_level": {"−1.5 to 0 eV": 0.52, "−0.3 to 0 eV": 0.4, "0 to 0.3 eV": 0.23, "0 to 1.5 eV": 0.15}, "shares_at_the_fermi_level_percent": {"Ge 4p": 68, "Ca 3d": 18, "Al 3p": 7, "Ge 4s": 2, "the rest": 4}, "states_at_the_fermi_level_per_eV_per_atom_of_its_element": {"Ca 3d": 0.2, "Al 3p": 0.078, "Ge 4s": 0.012, "Ge 4p": 0.5}}, "structure": {"cell": {"a": 15.985, "b": 4.103, "c": 11.863, "beta": 125.33}, "sites": [["Ca", "4i", 0.1143, 0, 0.459], ["Ca", "4i", 0.2321, 0, 0.8361], ["Al", "4i", 0.0842, 0, 0.1496], ["Al", "4i", 0.4647, 0, 0.1929], ["Ge", "4i", 0.1144, 0, 0.9616], ["Ge", "4i", 0.3416, 0, 0.6968], ["Ge", "4i", 0.4269, 0, 0.3789]], "relaxed_in": "r²SCAN", "starting_structure": "a calculated one from the Alexandria database"}, "ground_state": {"method": "r²SCAN", "program": "our DFT code", "energy_above_hull_meV_per_atom": 41, "magnetic_order": "none"}, "notes_on_the_results": {"notes": ["Within 1.5 eV of the Fermi level the density of states, per eV and atom and averaged over about 0.1 eV, is highest (0.69) at −1.05 eV. Within 1.5 eV of the Fermi level it is lowest (0.051) at +0.70 eV."]}, "run_times": {"this_property": ["Our DFT code, r²SCAN single point with density of states, 2 runs (14 atoms, 9×9×9 k-mesh, 17×17×17 k-mesh for the density of states): 2.0 to 3.1 min each on 16 vCPUs (AMD EPYC).", "Of these, the runs added for the analysis of the shells (methods run: r²SCAN) used 50 vCPU-minutes.", "Of these, the runs added for the analysis of the Fermi level (methods run: r²SCAN) used 33 vCPU-minutes.", "A calculation may also rest on runs that weren't added for it."]}}